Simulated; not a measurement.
{"formula": "Ca2Fe7O11", "space_group": "C2/m", "property": "surface energy and band edges", "of": {"face": "(1 1 0)", "terminations": ["O, with Ca at 0.19 Å beneath it as cut", "Ca, with FeO at 0.25 Å beneath it as cut"]}, "method": {"name": "r²SCAN on a slab, with HSE06 for the band edges that are marked so", "program": "dft", "known_error": "Magnets with a gap are untested, and on ten faces of other crystals ionisation energies were on average 0.8 eV too low in r²SCAN and 0.4 eV off in HSE06, and up to 1.7 and 1.1 too low."}, "notes": ["The slab was started in the crystal's magnetic order, and no other was tried at the face.", "The band edges are the crystal's own, and leave out the face's states in the gap, which either side may hold.", "The moments are sizes, for each element's outermost atoms, however deep those lie. Each is within a sphere whose radius is about 0.4 of its atom's shortest bond, so a change in that bond at the face changes the value by that alone.", "The cut breaks 21.0 Fe–O (2.05 to 2.31 Å) and 8.4 Ca–O (2.32 to 2.38 Å) bonds per nm², for the two new faces together.", "The slab's two sides differ, so its energy and stress are their means, and any pair of numbers is in the order of the terminations.", "The slab's atoms weren't shaken in DFT, so any distortion that orders the orbitals at the face may have been missed. In our tests with a U on six faces whose ions have a choice of orbitals, shaking lowered two surface energies, by 12 and 23%.", "The slab is bare and stoichiometric. A learned potential (PET-OMat) chose its cut and starting positions, from which r²SCAN relaxed it, with its middle held. A reconstruction may have been missed.", "The remaining notes are on the crystal's structure and ground state.", "r²SCAN can choose the wrong magnetic order, or give one to a crystal that really has none.", "r²SCAN puts the magnetic metals Cr, Fe and Co too low in energy beside many of their compounds, so this crystal's energy above the hull may be too high."], "caution": "Some of these results are doubtful; see the notes after them.", "structure": {"cell": {"a": 9.741, "b": 3.08, "c": 14.153, "beta": 99.66}, "sites": [["Ca", "4i", 0.4305, 0, 0.7769], ["Fe", "2a", 0, 0, 0], ["Fe", "4i", 0.1215, 0, 0.4461], ["Fe", "4i", 0.283, 0, 0.0999], ["Fe", "4i", 0.3512, 0, 0.3544], ["O", "2d", 0, 0.5, 0.5], ["O", "4i", 0.0101, 0, 0.6699], ["O", "4i", 0.0689, 0, 0.88], ["O", "4i", 0.2453, 0, 0.5828], ["O", "4i", 0.2483, 0, 0.2276], ["O", "4i", 0.3462, 0, 0.9532]], "relaxed_in": "r²SCAN", "starting_structure": "a calculated one from the Materials Project", "slab": {"atoms": 120, "thickness_A": 17.6, "surface_cell": {"a": 5.11, "b": 14.26, "gamma": 78.5}}}, "values": {"mean_surface_energy_J_per_m2": 1.24, "ionisation_energy_eV": [3.38, 3.17], "electron_affinity_eV": [3.07, 2.86], "ionisation_energy_hse06_eV": [3.51, 3.35], "electron_affinity_hse06_eV": [2.46, 2.3], "filled_surface_states_above_valence_top_eV": 0.12, "mean_tensile_surface_stress_averaged_over_directions_N_per_m": 0.6, "outer_atoms_move_out_from_slab_middle_A": [{"O": -0.07}, {"Ca": -0.11}], "moment_within_spheres_of_topmost_atoms_μB": [{"Fe": 3.52}, {"Fe": 3.11}], "their_moment_within_spheres_in_the_crystal_μB": [{"Fe": 3.51}, {"Fe": 3.51}]}, "ground_state": {"method": "r²SCAN", "program": "dft", "energy_above_hull_meV_per_atom": 30, "magnetic_order": "antiferromagnetic"}, "notes_on_the_results": {"notes": ["In r²SCAN+U (U = 2.5 eV on Fe) the crystal has a gap of 0.42 eV. Here it's relaxed and cut without the U, which our slabs keep only for closed shells, or for magnets with a clear gap. The slab's d or f electrons may still have settled in other orbitals than the crystal's, which isn't checked directly.", "Another cut of this face gives 1.21 J/m², as the mean of its two sides.", "The remaining notes are on the crystal's structure and ground state.", "In its magnetic order, a distortion shifts atoms by up to 0.02 Å, which is averaged out in the structure that is given.", "Without a U, the gap in r²SCAN of a compound with moments on an open d shell can be several times too narrow."]}, "run_times": {"this_property": ["The learned potential PET-OMat, first guess at the structure, which DFT may not use (40 atoms): 13 s on 4 vCPUs (AMD EPYC).", "The learned potential PET-OMat, screening and relaxations of candidate slabs, 6 runs: from 11 s (at most 96 atoms) to 12 min (at most 200 atoms, 12 faces) on 16 vCPUs (AMD EPYC), summing to 22 min.", "r²SCAN single point, 28 runs (spin-polarised): from 24 s (40 atoms, 12 k-points, cell with vacuum) to 23 min (120 atoms, 44 k-points, cell with vacuum) on 16 vCPUs (AMD EPYC), summing to 2.2 h.", "r²SCAN single point, 5 runs (24 k-points, spin-polarised, cell with vacuum): from 11 min (160 atoms) to 32 min (240 atoms) on 32 vCPUs, summing to 1.8 h.", "r²SCAN relaxation in a fixed cell, 13 runs (spin-polarised, cell with vacuum): from 63 s (40 atoms, 20 k-points, 6 steps) to 32 min (160 atoms, 6 k-points, 16 steps) on 16 vCPUs (AMD EPYC), summing to 1.9 h.", "r²SCAN relaxation in a fixed cell, 4 runs (spin-polarised, cell with vacuum): from 14 min (160 atoms, 12 k-points, 7 steps) to 46 min (240 atoms, 12 k-points, 10 steps) on 32 vCPUs, summing to 1.8 h.", "r²SCAN single point with band energies (240 atoms, 24 k-points, bands at 14 k-points, spin-polarised, cell with vacuum): 32 min on 32 vCPUs (AMD EPYC).", "r²SCAN single point with band energies, 7 runs (spin-polarised): from 17 s (40 atoms, 50 k-points, bands at 1 k-point) to 21 min (120 atoms, 44 k-points, bands at 22 k-points, cell with vacuum) on 16 vCPUs (AMD EPYC), summing to 50 min.", "HSE06 single point with band energies (40 atoms, 24 k-points, bands at 4 k-points, spin-polarised): 80 s on 32 vCPUs (AMD EPYC).", "HSE06 single point, 5 runs (spin-polarised, cell with vacuum): from 3.4 min (40 atoms, 12 k-points) to 27 min (80 atoms, 8 k-points) on 16 vCPUs (AMD EPYC), summing to 71 min.", "Together these used 235 vCPU-hours.", "These runs were for 7 cuts of its faces together."]}}